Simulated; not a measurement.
{"formula": "NaScNp2O8", "space_group": "Cmmm", "property": "relaxed structure and formation energy", "method": {"name": "r²SCAN+U (U = 1 eV on Np)", "program": "dft", "known_error": "On 18 oxides and halides of Np and Pu in our tests, each left out of the fit of its elements' energies, it missed measured formation enthalpies by 0.04 eV per atom on average, but, partly against estimated enthalpies, it put some halides 0.05 to 0.27 too low."}, "notes": ["A learned potential took the relaxation's first steps, and DFT finished it. No distortion of lower symmetry was looked for, except any that an order of spins or orbitals brings, so the crystal may be unstable against one.", "The values with spin–orbit coupling rest on a further run, with no atom moved and the spins started along c. All the others leave it out.", "The hull is built from a list of measured and predicted phases of these elements, in the same method. Most of those were relaxed by a learned potential and then loosely by DFT, which in a few left the potential's cell as it was.", "The energies of the metals with a U, and of O₂, F₂ and Cl₂, each have a shift that is fitted to measured formation enthalpies.", "A label such as O1 counts that element's sites, in the structure's order.", "The formation energy is relative to bcc Na, hcp Sc (ferromagnetic in r²SCAN, unlike the real metal; the moments lower that metal by about 40 meV per Sc atom), Np's fitted energy and O₂'s fitted energy.", "Our list of phases has no other structure of this formula, so none was compared.", "The moments on neptunium are the spins alone, without the orbital moment, which opposes the spin and is usually as large or larger. The real moments on neptunium, and their order, may be quite different, or they may vanish.", "Neptunium has no stable isotope, so this crystal is radioactive.", "Its gap is called direct or indirect in the zone of the magnetic cell, which is twice as large as the crystal's primitive cell and folds its bands.", "The formation energy isn't corrected for spin–orbit coupling.", "In our tests on NpO₂ and PuO₂, the gap in r²SCAN+U was 0.9 to 1.4 eV too narrow (against the measured gaps in McCleskey et al., J. Appl. Phys. 113, 013515, 2013).", "With spin–orbit coupling a gap in r²SCAN+U is usually too narrow, so it needn't be nearer the real one than the gap without.", "r²SCAN+U can choose the wrong magnetic order, or give one to a crystal that really has none."], "caution": "Some of these results are doubtful; see the notes after them.", "values": {"formation_energy_eV_per_atom": -3.008, "energy_above_hull_meV_per_atom": 45, "band_gap_eV": 1.86, "gap_is_direct": false, "least_direct_gap_eV": 1.88, "density_g_per_cm3": 6.96, "volume_Å3_per_atom": 13.32, "magnetic_order": "antiferromagnetic", "kind_of_order_is_decided_in_this_method": true, "net_moment_μB_per_formula_unit": 0.0, "band_gap_with_spin_orbit_eV": 1.51, "dimensions_of_bonding": 3, "is_polar": false, "nearest_neighbours_Å": {"Np–O": 1.92, "Sc–O": 2.11, "Na–O": 2.24}, "neighbours": {"Na": "6 O (2 at 2.24 and 4 at 2.33 Å) [NaO₆ octahedron, angles 75 to 105°]", "Sc": "6 O (2 at 2.11 and 4 at 2.14 Å) [ScO₆ octahedron, angles 82 to 98°]", "Np": "6 O (2 at 1.92, 2 at 2.12 and 2 at 2.20 Å) [NpO₆ octahedron, uneven bonds, angles 71 to 107°]", "O1": "2 Np at 2.12 Å and 1 Na at 2.24 Å", "O2": "1 Sc at 2.11 Å and 2 Np at 2.20 Å", "O3": "1 Np at 1.92 Å, 1 Sc at 2.14 Å and 1 Na at 2.33 Å"}, "shortest_distances_of_other_pairs_Å": {"Np–Np": 3.45, "Na–Sc": 3.46, "Na–Np": 3.75, "Sc–Np": 3.75}, "lowest_mixture_of_other_formulas": [{"formula": "Na2Np2O7", "space_group": "C2/m", "share_of_atoms": 0.458, "formation_energy_eV_per_atom": -2.768, "structure_is_by_analogy": true}, {"formula": "Sc2NpO6", "space_group": "P4_2/mnm", "share_of_atoms": 0.375, "formation_energy_eV_per_atom": -3.494, "structure_is_from": "Alexandria"}, {"formula": "NpO3", "space_group": "I4/mcm", "share_of_atoms": 0.167, "formation_energy_eV_per_atom": -2.846, "structure_is_by_analogy": true}], "energy_above_that_mixture_meV_per_atom": 45}, "structure": {"cell": {"a": 6.659, "b": 6.939, "c": 6.921}, "sites": [["Na", "2a", 0, 0, 0], ["Sc", "2d", 0, 0, 0.5], ["Np", "4l", 0, 0.5, 0.2495], ["O", "4i", 0, 0.3229, 0], ["O", "4j", 0, 0.3048, 0.5], ["O", "8o", 0.2117, 0, 0.2677]], "relaxed_in": "r²SCAN+U (U = 1 eV on Np)", "before_relaxation": {"source": "a calculated one from the Alexandria database", "space_group": "Cmmm", "cell": {"a": 6.763, "b": 7.03, "c": 6.94}, "sites": [["Na", "2a", 0, 0, 0], ["Sc", "2d", 0, 0, 0.5], ["Np", "4l", 0, 0.5, 0.25], ["O", "4i", 0, 0.3251, 0], ["O", "4j", 0, 0.3066, 0.5], ["O", "8o", 0.2122, 0, 0.2698]]}}, "notes_on_the_results": {"notes": ["Through its 6 O, Na shares edges with 2 Sc, and corners with 8 Np. Through its 6 O, Sc shares edges with 2 Na, and corners with 8 Np. Through its 6 O, Np shares edges with 2 Np, and corners with 4 Na and 4 Sc.", "Occupations of the f shells' natural orbitals, out of 1 for each spin, with U = 1 eV on Np: Np, majority 1.00, 0.48, 0.33, 0.25, 0.16, 0.14, 0.10 and minority 0.38, 0.25, 0.19, 0.15, 0.11, 0.10, 0.01. These 5f orbitals are found without spin–orbit coupling, which would mix them, so the real states are combinations of them.", "The electrons with a U may settle in several states, and this is the lowest that a search found in this cell."]}, "run_times": {"relaxation_and_ground_state": ["The learned potential PET-OMat, first guess at the structure, which DFT may not use (12 atoms): 8 s on 4 vCPUs (Intel Xeon).", "r²SCAN+U single point, 20 runs: from 22 s (12 atoms, 72 k-points, light settings) to 92 s (24 atoms, 32 k-points, spin-polarised, light settings) on 4 vCPUs, summing to 16 min.", "r²SCAN+U single point, 4 runs (spin-polarised): from 21 s (12 atoms, 72 k-points) to 63 s (24 atoms, 128 k-points) on 16 vCPUs (Intel Xeon), summing to 2.4 min.", "r²SCAN+U search for the lowest filling of the orbitals, 2 runs (spin-polarised, light settings): 11 s (12 atoms, 3×3×3 k-mesh) and 23 s (24 atoms, 12 k-points) on 4 vCPUs.", "r²SCAN+U relaxation (12 atoms, 72 k-points, spin-polarised, 8 steps): 58 s on 16 vCPUs (Intel Xeon).", "r²SCAN+U single point with band energies, 3 runs (24 atoms, spin-polarised): from 29 s (16 k-points, bands at 13 k-points) to 91 s (128 k-points, bands at 90 k-points) on 16 vCPUs (Intel Xeon), summing to 2.7 min.", "r²SCAN+U+SOC single point with band energies, 2 runs (24 atoms, 16 k-points): 3.5 min (bands at 13 k-points) and 25 min (with a search for the band edges over many further k-points) on 16 vCPUs (Intel Xeon).", "Together these used 10 vCPU-hours."]}}